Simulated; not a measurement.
{"step": "AlClI* → AlI* + Cl*", "face": "RhAl(110)", "about": "Part of a network of reactions for the thermal atomic layer deposition of RhAl on itself. The slab was cut from the crystal at rev-vdW-DF2's lattice (a = 2.990 Å), and is 6.4 Å thick, with its lowest 50% of atoms held and Al and Rh outermost. In rev-vdW-DF2 it had the lowest surface energy of 8 endings of 5 low-index faces that aren't polar, each in its smallest cell, at chemical potentials midway between those of the film's equilibria with its two neighbouring solids. In rev-vdW-DF2's tests of this slab with Cl, CO and an adatom, a finer k-mesh than the energies' moved an energy of adsorption by up to 0.04 eV (2.3%), a wider cell (where the site was the same) by 0.009 eV (0.5%), and more held layers by 0.06 eV (3.7%), where the percentages are of those energies' mean size.", "method": "Plane-wave PAW DFT in our DFT code. rev-vdW-DF2 made the structures and vibrations, from starts that learned potentials proposed, and r²SCAN+rVV10, optB88-vdW and RPBE are single points on those structures. optB88-vdW is close kin to rev-vdW-DF2, so their agreement shows little, and RPBE has no dispersion, so it binds large fragments too weakly. A star marks what is adsorbed. Each fragment is alone in its cell on a clean face, where a film that grows is crowded and rough. Energies are electronic, with no zero-point energy unless they say so. The slab is Al32Rh32, with its lowest 32 atoms held, in a cell of 1.01 nm² by 25 Å, with a dipole correction. Its k-mesh is 2×2 shifted for structures and 3×3 for energies, which are extrapolated from a Gaussian smearing of 0.2 eV. Each energy had a search for lower electronic states. rev-vdW-DF2's also tested for a magnet, and the other methods have spin only where it found one. Wavenumbers are with the slab held still, so by the reduced mass the stretch of a bond to one of its atoms is too low, by up to about half where that atom is much the lighter. Reactants and products are each at their lowest found, and apart, from runs that aren't among those timed here. Atoms count as bonded within 1.22 times the sum of their covalent radii plus 0.1 Å, and hollows of different stacking aren't told apart.", "search": "The learned potential PET-MAD began 18 scans and 40 guesses with the bonds half made, and refined the lowest, which it also tried at 24 other places. Another learned potential climbed from 32 copies of the lowest tops. DFT tried 2 of the lowest paths, and a lower one may exist. Moves between sites and conformers are taken to be faster than the step. One calculator jumped between all these structures, which is the likely cause of any warning on its trajectory's energy.", "known_errors": ["Against 15 barriers of small molecules on Ru, Rh, Ir and NiAl, derived from measurements (three are those of functionals that match molecular beams, one of them RPBE), the mean absolute error was 0.41 eV (46% of the mean size) in rev-vdW-DF2, 0.50 (55%) in r²SCAN+rVV10, 0.35 (39%) in optB88-vdW and 0.16 (18%) in RPBE. On average rev-vdW-DF2 put the 7 from the gas 0.56 eV (77%) too low, the 5 splittings on the surface 0.29 eV (31%) too low and the 3 recombinations 0.28 eV (22%) too high. In rev-vdW-DF2, 29 differences between them of over 0.2 eV (0.87 on average) were 58% off, and 86% had the right sign. So rev-vdW-DF2 missed our pass mark (0.2 eV and 25%, with differences under 50% off and 85% right in sign). RPBE met it. Trends between faces are barely tested. No measured case had a halogen, a precursor or a large ligand, or was on Mo or a silicide.", "In all 26 whole reactions that were checked against tabulated enthalpies (of metal halides, carbonyls and RuO₄), all four methods put the way from the gaseous precursor to the film too far uphill, by a mean 1.6 to 1.9 eV a molecule (47% to 57% of the mean size). Their spread doesn't show this error, and how it's shared among the steps is unknown.", "A random 162 steps were searched again on PET-MAD alone, about three times as hard and from another seed. In rev-vdW-DF2 its top was over 0.1 eV lower (about 14% of a typical barrier) in 24, and that much higher in 11. Only 10 of the lower ones were converged saddles that lead to the products, and those were at most 0.5 eV lower.", "As a test of the program alone, VASP made r²SCAN+rVV10 single points on the same structures for 1099 steps of smaller fragments without spin. Its barriers differed from our DFT code's by a mean 0.004 eV (0.6% of their mean size), and by at most 0.03."], "outcome": "The top is a saddle that was converged on DFT's forces, with a negative curvature along its mode. DFT relaxations from its two sides gave the structures before and after it. Those could stop at 0.05 eV/Å, so either may be a shelf and no true minimum.", "reaction_energy_eV": {"rev-vdW-DF2": 0.12, "r²SCAN+rVV10": 0.08, "optB88-vdW": 0.15, "RPBE": 0.17, "range": "0.09 eV, 69% of their mean size (0.07 eV without RPBE)", "signs": "agree"}, "in_rev-vdW-DF2": {"apart": {"AlClI*": "Al to 1 Rh; I to 1 Rh", "AlI*": "Al to 2 Al and 2 Rh", "Cl*": "Cl to 1 Al and 2 Rh"}, "along_the_path": {"before": {"eV_against_the_top_on_the_structures_mesh": -0.22, "parting_Al1–Cl2_Å": 2.23, "bonded": "Al to 1 Rh; Cl to 1 Rh"}, "top": {"eV_against_the_top_on_the_structures_mesh": 0.0, "parting_Al1–Cl2_Å": 2.69, "bonded": "Al to 2 Al and 2 Rh; Cl to 1 Al and 1 Rh"}, "after": {"eV_against_the_top_on_the_structures_mesh": -0.45, "parting_Al1–Cl2_Å": 6.03, "bonded": "Al to 2 Al and 2 Rh; Cl to 1 Al and 2 Rh"}}, "at_the_top": {"bonds_to_the_slab_Å": {"Al1–Rh(s)": [2.38, 2.58], "Al1–Al(s)": [2.89, 3.01], "Cl2–Al(s)": [2.48], "Cl2–Rh(s)": [2.59]}, "own_bonds_Å": {"Al1–Cl2": 2.69, "Al1–I3": 2.49}, "bader_charge_e": 0.3, "bader_charges_e": {"Al1": 1.68, "Cl2": -0.7, "I3": -0.68}, "work_function_eV": {"clean": 5.05, "with_it": 5.21}, "d_band_centre_of_the_bonded_atoms_when_clean_eV": -1.61, "largest_move_of_a_slab_atom_Å": 0.15, "wavenumbers_cm-1": "49i 16 44 84 89 147 154 215 430", "structure_Å": "Al1 0.00 0.00 1.89; Cl2 -0.53 -2.62 2.13; I3 -0.46 0.50 4.28; Al(s) -1.82 1.11 -0.06; Al(s) 1.78 -1.40 -0.09; Rh(s) -0.98 -1.36 -0.08; Rh(s) 0.82 1.01 -0.11; Al(s) 0.02 -3.86 0.05"}}, "doubts": ["Some of these results are doubtful; see the notes after them."], "notes_on_the_results": {"doubts": ["AlClI* has a pose 0.38 eV lower in rev-vdW-DF2 that counts as broken, though its Al–I distance is only 3.52 Å, so its energy depends on where a bond is taken to end."]}, "run_times": ["a search for a fragment's poses with the learned potential PET-MAD (67 atoms): 244 s on 16 vCPUs (AMD EPYC).", "a search for a step's saddles with the learned potential PET-MAD (67 atoms): 257 s on 16 vCPUs (AMD EPYC).", "rev-vdW-DF2 search for a saddle and its ends in our DFT code, with the learned potential PET-MAD choosing the steps (67 atoms): 1,035 s on 16 vCPUs (Intel Xeon).", "rev-vdW-DF2 relaxation of a slab in our DFT code (64 atoms): 21 s on 16 vCPUs (AMD EPYC).", "rev-vdW-DF2 single point on a slab in our DFT code, with a search for lower electronic states, 3 runs (64 to 67 atoms): 12 to 264 s each on 16 vCPUs (AMD EPYC, Intel Xeon).", "r²SCAN+rVV10 single point on a slab in our DFT code, with a search for lower electronic states, 2 runs (64 to 67 atoms): 72 to 323 s each on 16 vCPUs (AMD EPYC, Intel Xeon).", "optB88-vdW single point on a slab in our DFT code, with a search for lower electronic states, 2 runs (64 to 67 atoms): 21 to 30 s each on 16 vCPUs (AMD EPYC).", "RPBE single point on a slab in our DFT code, with a search for lower electronic states, 2 runs (64 to 67 atoms): 18 to 72 s each on 16 vCPUs (AMD EPYC, Intel Xeon).", "searches for saddles and their ends with a learned potential, and not DFT (67 atoms): 18 s on one shared H100.", "rev-vdW-DF2 force constants of an adsorbate by finite differences in our DFT code (67 atoms): 522 s on 16 vCPUs (Intel Xeon)."]}